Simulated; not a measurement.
{"formula": "Ba2OClF", "space_group": "P3m1", "property": "electric field gradients and quadrupole couplings", "method": {"name": "r²SCAN+rVV10", "program": "dft", "known_error": "In our tests on 74 crystals, 83 quadrupole couplings of various elements lay typically 10% from the measured ones, and within 25% four times in five, though small ones can be far off."}, "notes": ["The gradients are for atoms at rest. Vzz is the tensor's principal value of largest size. A coupling is the size of eQVzz/h, for the isotope's tabulated quadrupole moment Q (Stone, IAEA, INDC(NDS)-0833, 2021). A site's number counts its element's sites in the structure's order.", "The remaining notes are on the crystal's structure and ground state.", "The gap in r²SCAN+rVV10 is typically 20 to 30% too narrow, by our tests."], "structure": {"cell": {"a": 4.368, "c": 7.459}, "sites": [["Ba", "1a", 0, 0, 0], ["Ba", "1b", "1/3", "2/3", 0.4254], ["O", "1a", 0, 0, 0.3271], ["Cl", "1c", "2/3", "1/3", 0.7261], ["F", "1b", "1/3", "2/3", 0.062]], "relaxed_in": "r²SCAN+rVV10", "starting_structure": "a calculated one from the Alexandria database"}, "values": {"sites": {"Ba1": {"Vzz_1e21_V_per_m2": -5.69, "asymmetry": 0.0, "isotope": "137Ba", "quadrupole_coupling_size_MHz": 32.5, "highest_NQR_line_MHz": 16.2}, "Ba2": {"Vzz_1e21_V_per_m2": 10.2, "asymmetry": 0.0, "isotope": "137Ba", "quadrupole_coupling_size_MHz": 58.3, "highest_NQR_line_MHz": 29.1}, "O": {"Vzz_1e21_V_per_m2": -1.2, "asymmetry": 0.0, "isotope": "17O", "quadrupole_coupling_size_MHz": 0.745, "highest_NQR_line_MHz": 0.224}, "Cl": {"Vzz_1e21_V_per_m2": 0.61, "asymmetry": 0.0, "Vzz_axis": "along c", "isotope": "35Cl", "quadrupole_coupling_size_MHz": 1.2, "highest_NQR_line_MHz": 0.599}, "F": {"Vzz_1e21_V_per_m2": -0.45, "asymmetry": 0.0}}}, "ground_state": {"method": "r²SCAN+rVV10", "program": "dft", "energy_above_hull_meV_per_atom": 20, "magnetic_order": "none"}, "notes_on_the_results": {"notes": ["By Löwdin's projections, Cl's p orbital along the axis of Vzz holds 1.81 electrons, and the two across it 1.83 each on average. These counts move charge from anions to cations, so they compare only between sites with like neighbours, and to about 0.03 electron. In our tests an imbalance of under 0.2 electron followed the gradient poorly."]}, "run_times": {"this_property": ["r²SCAN+rVV10 single point with electric field gradients (5 atoms, 375 k-points): 22 s on 4 vCPUs (Intel Xeon).", "r²SCAN+rVV10 single point (5 atoms, 375 k-points): 27 s on 4 vCPUs (Intel Xeon).", "Together these used 3.3 vCPU-minutes."]}}